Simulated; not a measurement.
{"formula": "Sr2YRh4Sb3", "space_group": "P-4m2", "property": "plasma frequency and Fermi velocity", "method": {"name": "r²SCAN", "program": "The DFT code and BoltzTraP2 26.3.1", "known_error": "In our tests on 28 metals, its plasma frequencies missed the measured ones by 13% in the median and were mostly too high, most of all in the magnets Fe and FeSn, at 1.7 and 2.6 times the measured."}, "notes": ["BoltzTraP2 interpolated the bands from 243 irreducible k-points. The sums over the Fermi surface are at 300 K, without spin–orbit coupling. The plasma frequency is Drude's, unscreened. All electrons are taken to have one mean free path λ, which isn't calculated. Correlations that make electrons heavier are left out."], "structure": {"cell": {"a": 4.454, "c": 11.329}, "sites": [["Sr", "2g", 0, 0.5, 0.2639], ["Y", "1a", 0, 0, 0], ["Rh", "1c", 0.5, 0.5, 0.5], ["Rh", "1d", 0, 0, 0.5], ["Rh", "2g", 0, 0.5, 0.8559], ["Sb", "1b", 0.5, 0.5, 0], ["Sb", "2g", 0, 0.5, 0.6269]], "relaxed_in": "r²SCAN", "starting_structure": "a calculated one from the Alexandria database"}, "values": {"plasma_frequency_eV": 2.63, "rms_fermi_velocity_1e5_m_per_s": 3.61, "resistivity_times_mean_free_path_1e-16_ohm_m2": 27.7, "lowest_plasma_frequency_eV": 2.61, "highest_plasma_frequency_eV": 2.63, "resistivity_times_mean_free_path_along_best_axis_1e-16_ohm_m2": 26.8, "resistivity_times_mean_free_path_along_worst_axis_1e-16_ohm_m2": 29.8}, "ground_state": {"method": "r²SCAN", "program": "dft", "energy_above_hull_meV_per_atom": 18, "magnetic_order": "none"}, "notes_on_the_results": {"notes": ["The plasma frequency is 2.63 eV in the ab plane and 2.61 along c, with a root mean square of 2.63. On their own k-mesh, these sums have 0.46 states per eV and atom at the Fermi level.", "The resistivity times λ is 26.8 × 10⁻¹⁶ Ω m² in the ab plane and 29.8 along c, with a harmonic mean of 27.7."]}, "run_times": {"this_property": ["r²SCAN single point with band energies (10 atoms, 196 k-points, bands at 45 k-points): 30 s on 4 vCPUs (AMD EPYC).", "r²SCAN single point with band energies, 4 runs (10 atoms, 196 k-points): from 15 s (bands at 105 k-points) to 35 s (bands at 320 k-points) on 16 vCPUs (AMD EPYC), summing to 97 s.", "BoltzTraP2, band interpolation and Boltzmann transport, 3 runs (10 atoms, 7 bands): from 2 s (45 irreducible k-points) to 3 s (243 irreducible k-points) on 4 vCPUs (AMD EPYC), summing to 8 s.", "Together these used 28 vCPU-minutes."]}}